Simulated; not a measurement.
{"formula": "CoNi3", "space_group": "P4/mmm", "property": "relaxed structure and formation energy", "method": {"name": "r²SCAN", "program": "dft", "known_error": "On magnetic metals in our tests, it missed measured formation enthalpies by 0.08 eV per atom and volumes by 2% on average. Its competing phases and elements may have used any of our builds. Put on one zero, their energies agreed within 0.13 meV per atom in nine of ten, but about one magnetic run in fifty ended in another state."}, "notes": ["A learned potential took the relaxation's first steps, and DFT finished it. No distortion of lower symmetry was looked for, except any that an order of spins or orbitals brings, so the crystal may be unstable against one.", "The hull is built from a list of measured and predicted phases of these elements, in the same method. Most of those were relaxed by a learned potential and then loosely by DFT, which in a few left the potential's cell as it was.", "In our tests the cohesive energies of 22 transition metals missed by 0.4 eV per atom on average, and a compound carries its elements' errors in proportion.", "The states at the Fermi level are averaged over about 0.1 eV.", "A label such as Ni1 counts that element's sites, in the structure's order.", "The formation energy is relative to ferromagnetic fcc Co (lower in r²SCAN than its usual form) and ferromagnetic fcc Ni.", "r²SCAN puts the magnetic metals Cr, Fe and Co too low in energy beside many of their compounds, so one that has been made can seem unstable, most of all where that element is among its competing phases. In our tests, the formation energies of CoSb, Co₂P, Zr₂Co, HfCo₂, FeGe, FeSi and Cr₃Si lay about 0.1 to 0.2 eV per atom above measured ones, but those of Pt's alloys with Cr or Fe (CrPt₃, FePt, FePt₃ and Fe₃Pt) lay about as far below.", "r²SCAN can give a metal moments that are too large, or that the real one lacks, and can choose the wrong order."], "caution": "Some of these results are doubtful; see the notes after them.", "values": {"formation_energy_eV_per_atom": -0.002, "energy_above_hull_meV_per_atom": 11, "cohesive_energy_eV_per_atom": 4.67, "band_gap_eV": 0.0, "states_at_fermi_level_per_eV_per_atom": 1.14, "unenhanced_sommerfeld_coefficient_mJ_per_K2_per_mol_of_atoms": 2.7, "density_g_per_cm3": 9.25, "volume_Å3_per_atom": 10.55, "magnetic_order": "ferromagnetic", "kind_of_order_is_decided_in_this_method": true, "net_moment_μB_per_formula_unit": 3.99, "dimensions_of_bonding": 3, "is_polar": false, "nearest_neighbours_Å": {"Co–Co": 2.45, "Ni–Ni": 2.45}, "neighbours": {"Co": "4 Co at 2.45 Å and 8 Ni at 2.47 Å [cuboctahedron]", "Ni1": "12 Ni (4 at 2.45 and 8 at 2.47 Å) [cuboctahedron]", "Ni2": "8 Ni (4 at 2.45 and 4 at 2.47 Å) and 4 Co at 2.47 Å [cuboctahedron]"}, "lowest_mixture_of_other_formulas": [{"formula": "CoNi8", "space_group": "I4/mmm", "share_of_atoms": 0.643, "formation_energy_eV_per_atom": -0.007, "structure_is_from": "Alexandria"}, {"formula": "CoNi", "space_group": "Pmma", "share_of_atoms": 0.357, "formation_energy_eV_per_atom": -0.024, "structure_is_from": "our own calculations"}], "energy_above_that_mixture_meV_per_atom": 11}, "measured": ["Measured on CoNi3 (alloy, Fm-3m): saturation moment per atom 0.9625 μB (magnetic induction).", "Measured on Ni3Co (Fm-3m): saturation moment per atom 0.9 μB (extrapolated to 0 K and infinite field, magnetic induction)."], "structure": {"cell": {"a": 2.447, "c": 7.044}, "sites": [["Co", "1a", 0, 0, 0], ["Ni", "1b", 0, 0, 0.5], ["Ni", "2h", 0.5, 0.5, 0.2503]], "relaxed_in": "r²SCAN", "before_relaxation": {"source": "a calculated one from the Alexandria database", "space_group": "P4/mmm", "cell": {"a": 2.473, "c": 7.094}, "sites": [["Co", "1a", 0, 0, 0], ["Ni", "1b", 0, 0, 0.5], ["Ni", "2h", 0.5, 0.5, 0.248]]}}, "notes_on_the_results": {"notes": ["Another structure of this formula, one built by analogy with a form of CoPt₃, in space group R-3m, lies 5 meV per atom above the crystal, which counts as a tie, and has nearly the same volume."]}, "run_times": {"relaxation_and_ground_state": ["The learned potential PET-OMat, first guess at the structure, which DFT may not use (4 atoms): 7 s on 4 vCPUs (AMD EPYC).", "r²SCAN single point, 22 runs: from 6 s (4 atoms, 726 k-points, light settings) to 78 s (8 atoms, 384 k-points, spin-polarised, light settings) on 4 vCPUs (AMD EPYC), summing to 9.2 min.", "r²SCAN relaxation (4 atoms, 864 k-points, spin-polarised, 6 steps): 19 s on 4 vCPUs (AMD EPYC).", "r²SCAN relaxation, 5 runs (spin-polarised): from 20 s (4 atoms, 5,054 k-points, 6 steps) to 40 s (8 atoms, 440 k-points, 8 steps) on 16 vCPUs (AMD EPYC), summing to 2.4 min.", "r²SCAN single point with band energies (4 atoms, 5,054 k-points, bands at 424 k-points, spin-polarised): 16 s on 16 vCPUs (AMD EPYC).", "Together these used 82 vCPU-minutes."]}}